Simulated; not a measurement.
{"formula": "Cu2MgGeTe4", "space_group": "I-42m", "property": "point defect", "of": {"defect": "Nd on Cu's site"}, "method": {"name": "HSE06 supercell at one k-point, with the atoms held where r²SCAN+rVV10 left them after a search in PBEsol, and corrected for its size, with the 4f electrons of Nd held in the core, as many as Nd³⁺ has", "program": "VASP 6.6.1, with our DFT code for the band gap and the permittivities, our DFT code for the step to the valence-band top, and pydefect 0.10.1 for the correction", "known_error": "This sort of defect wasn't checked systematically, but donors' levels deeper than 0.1 eV were 0.3 eV from measured ones on average, and anion vacancies' 0.5 eV; any level at which the 4f shell of Nd gains or loses an electron is missing, and so is any charge that needs one. Any check of this hybrid's levels against measurement, here or in the notes, used r²SCAN's step from the supercell's highest filled level to the valence-band top. None was repeated with the hybrid's own step, which is used here. That step is calculated in our DFT code, and is taken to be the same in VASP."}, "notes": ["Charges from +2 to 0 were calculated, in a supercell of 48 atoms whose images lie 11.4 Å apart. There, at one mean-value k-point, away from Γ, VASP relaxed twelve defect structures with PBEsol, and then, with r²SCAN+rVV10, the best at each charge that the defect held. A relaxation stops, often at its first step in the second functional, once it is predicted to gain under 4 meV more in the first or 8 meV in the second, and that gain is counted. One that runs out of steps may have up to 50 meV left. The size correction (after Kumagai and Oba) uses a static permittivity of 11.1 to 12.3 by axis, from our DFT code's perturbation theory with r²SCAN. That functional gives this crystal a direct gap of only 0.43 eV, so the permittivity is a rough one, from a coarse k-mesh that avoids the points of high symmetry.", "Only the nearest neighbours are listed, so longer bonds may be left out.", "The remaining notes are on the crystal's structure and ground state.", "The ground state's two gaps alone don't show whether spin–orbit coupling has inverted the bands.", "r²SCAN+rVV10 puts Cu's and Ag's filled d levels too high, so such a compound's gap is typically 0.6 to 1.1 eV too narrow, and can close.", "With spin–orbit coupling a gap in r²SCAN+rVV10 is usually too narrow, unless the bands are inverted, so it needn't be nearer the real one than the gap without."], "caution": "Some of these results are doubtful; see the notes after them.", "values": {"host_band_gap_eV": 0.88, "stable_charges": [2, 0], "further_charges_may_be_stable": true, "transition_levels": [{"charges": "+2/0", "above_valence_band_eV": 0.41, "below_conduction_band_eV": 0.47}]}, "structure": {"cell": {"a": 6.142, "c": 11.887}, "sites": [["Cu", "4d", 0, 0.5, 0.25], ["Mg", "2a", 0, 0, 0], ["Ge", "2b", 0, 0, 0.5], ["Te", "8i", 0.2379, 0.2379, 0.3636]], "relaxed_in": "r²SCAN+rVV10", "starting_structure": "a calculated one from the Alexandria database"}, "ground_state": {"method": "r²SCAN+rVV10", "program": "our DFT code", "energy_above_hull_meV_per_atom": 31, "magnetic_order": "none"}, "notes_on_the_results": {"notes": ["VASP then ran HSE06 on three of the defect's structures and on the perfect cell, with the atoms held. Those are the states that were stable in r²SCAN or might become so, and the hybrid hasn't tested any other charge. The valence-band top is the perfect cell's highest level, moved by HSE06's own step from its k-point to the true top, and the gap of 0.9 eV is HSE06's by our DFT code. These values leave out spin–orbit coupling, which narrows the ground state's gap by 0.15 eV. The step from the perfect cell's highest filled level to the valence-band top is 0.20 eV, by two HSE06 runs in our DFT code on r²SCAN+rVV10's structures: the perfect supercell at its one k-point, and the crystal's own cell on a k-mesh. Having only one k-point shifts that level, usually downwards through the exact exchange, and counting the step from it cancels that error.", "As the Fermi level rises through the gap, the defect's charge goes from +2 to 0. (+2/0) lies 0.41 eV above the valence-band top and 0.47 eV below the conduction-band bottom. It takes more than one electron at once, but there the charge +1 lies 0.01 eV higher, so near that a negative U isn't shown. No negative state was found to be stable in the gap.", "Counting from the valence-band top, the study from r²SCAN+rVV10's energies, in the same gap, has (+2/+1) at 0.42 eV; (+1/0) at 0.51 eV.", "At a charge of +2, it has 4 Te at 2.95 to 3.46 Å, 1 Cu at 3.21 Å and 1 Ge at 3.45 Å, where Cu had 4 Te at 2.56 Å, and lies 1.3 Å off the site. At a charge of 0, it has 5 Te at 2.99 to 3.28 Å, 1 Cu at 3.16 Å, 1 Mg at 3.55 Å and 1 Ge at 3.58 Å, where Cu had 4 Te at 2.56 Å, and lies 1.5 Å off the site, and 3 Te atoms have moved 0.7 to 0.9 Å off their sites.", "The 4f electrons of Nd are held in the core, so any band edge, level or trapping that they would bring is left out. No run was made at a negative charge, since the search stops where PBEsol shows no level of the defect's own for more electrons, so such a state isn't ruled out."]}, "run_times": {"this_property": ["Our DFT code, r²SCAN single point, 2 runs (8 atoms): 12 s (75 k-points) and 17 s (200 k-points) on 4 vCPUs (Intel Xeon 6975P-C).", "Our DFT code, r²SCAN single point with band energies, 3 runs (8 atoms): from 18 s (75 k-points, bands at 4 k-points) to 72 s (5×5×5 k-mesh, bands at 70 k-points) on 4 vCPUs, summing to 1.9 min.", "Our DFT code, HSE06 single point with band energies (8 atoms, 75 k-points, bands at 2 k-points): 58 s on 16 vCPUs (AMD EPYC).", "Our DFT code, HSE06 single point (8 atoms, 75 k-points): 30 s on 16 vCPUs (AMD EPYC).", "Our DFT code, r²SCAN DFPT permittivity and Born charges with their ground state (8 atoms, 32 k-points): 7.1 min on 4 vCPUs (Intel Xeon 6975P-C).", "Our DFT code, r²SCAN DFPT Γ-point phonons with their ground state (8 atoms, 32 k-points): 16 min on 4 vCPUs (AMD EPYC 9R45).", "pydefect, finite-size charge corrections, 11 runs: 2 to 3 s each on 4 vCPUs (AMD EPYC), summing to 23 s.", "Our DFT code, HSE06 single point of the perfect supercell for the step to the valence-band top (48 atoms, 1 k-point): 77 s on 16 vCPUs (Intel Xeon).", "Our DFT code, HSE06 single point with band edges for the step to the valence-band top (8 atoms, 125 k-points): 2.6 min on 16 vCPUs (Intel Xeon).", "Its runs, timed or not, include those on the perfect crystal, and the semilocal search for the defect's structures."]}}